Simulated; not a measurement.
{"formula": "Nb3MoO8", "space_group": "Cm", "property": "relaxed structure and formation energy", "method": {"name": "r²SCAN+U (U = 2.7 eV on Mo)", "program": "dft", "known_error": "On oxides and halides with a U in our tests, it missed measured formation enthalpies by 0.03 eV per atom and volumes by 1% on average. Its competing phases and elements may have used any of our builds. Put on one zero, their energies agreed within 0.13 meV per atom in nine of ten, but about one magnetic run in fifty ended in another state."}, "notes": ["DFT took every step of the relaxation. No distortion of lower symmetry was looked for, except any that an order of spins or orbitals brings, so the crystal may be unstable against one.", "The hull is built from a list of measured and predicted phases of these elements, in the same method. Most of those were relaxed by a learned potential and then loosely by DFT, which in a few left the potential's cell as it was.", "The energies of the metals with a U, and of O₂, F₂ and Cl₂, each have a shift that is fitted to measured formation enthalpies.", "A label such as Nb1 counts that element's sites, in the structure's order.", "The formation energy is relative to bcc Nb, Mo's fitted energy and O₂'s fitted energy.", "Our list of phases has no other structure of this formula, so none was compared.", "Its gap is called direct or indirect in the zone of the magnetic cell, which is twice as large as the crystal's primitive cell and folds its bands.", "The gap in r²SCAN+U may be too narrow, but a U on Mo or W can also open a gap in a crystal that is really a metal.", "r²SCAN+U can choose the wrong magnetic order, or give one to a crystal that really has none."], "caution": "Some of these results are doubtful; see the notes after them.", "values": {"formation_energy_eV_per_atom": -2.653, "energy_above_hull_meV_per_atom": 108, "band_gap_eV": 0.38, "gap_is_direct": true, "least_direct_gap_eV": 0.38, "density_g_per_cm3": 5.01, "volume_Å3_per_atom": 13.88, "magnetic_order": "antiferromagnetic", "kind_of_order_is_decided_in_this_method": false, "net_moment_μB_per_formula_unit": 0.0, "dimensions_of_bonding": 3, "is_polar": true, "nearest_neighbours_Å": {"Nb–O": 1.79, "Mo–O": 2.04}, "neighbours": {"Nb1, Nb2 and Nb3": "6 O at 1.79 to 2.32 Å [NbO₆ octahedron, uneven bonds, angles 74 to 106°]", "Mo": "6 O at 2.04 to 2.23 Å [MoO₆ octahedron, angles 79 to 100°]", "O1": "2 Nb at 1.88 and 1.91 Å (171° apart)", "O2": "3 Nb (1 at 1.95, 1 at 1.99 and 1 at 2.32 Å, the nearest two 153° apart)", "O3": "2 Nb at 1.86 and 2.27 Å and 1 Mo at 2.10 Å", "O4": "1 Nb at 1.79 Å and 1 Mo at 2.04 Å (Nb–O–Mo 173°)", "O5": "3 Nb (2 at 2.09 and 1 at 2.16 Å) and 1 Mo at 2.23 Å", "O6": "2 Nb at 2.06 Å and 1 Mo at 2.11 Å", "O7": "3 Nb (2 at 2.08 and 1 at 2.09 Å)", "O8": "2 Mo at 2.09 Å and 2 Nb at 2.13 and 2.26 Å"}, "shortest_distances_of_other_pairs_Å": {"Nb–Mo": 3.22, "Nb–Nb": 3.23}, "lowest_mixture_of_other_formulas": [{"formula": "Nb12O29", "space_group": "C2/m", "share_of_atoms": 0.719, "formation_energy_eV_per_atom": -2.986, "structure_is_from": "the Materials Project"}, {"formula": "NbMoO4", "space_group": "I4_1md", "share_of_atoms": 0.237, "formation_energy_eV_per_atom": -2.591, "structure_is_from": "our own calculations"}, {"formula": "Mo", "share_of_atoms": 0.044}], "energy_above_that_mixture_meV_per_atom": 108, "lower_form_from_a_second_start": {"space_group": "P1", "cell": {"a": 6.701, "b": 6.772, "c": 8.107, "alpha": 89.43, "beta": 69.9, "gamma": 73.45}, "sites": [["Nb", "1a", 0, 0, 0], ["Nb", "1a", 0.0205, 0.9806, 0.498], ["Nb", "1a", 0.1846, 0.4159, 0.9448], ["Nb", "1a", 0.2554, 0.396, 0.4256], ["Nb", "1a", 0.5599, 0.4254, 0.1162], ["Nb", "1a", 0.6234, 0.423, 0.6028], ["Mo", "1a", 0.3854, 0.0166, 0.1432], ["Mo", "1a", 0.4026, 0.0142, 0.6436], ["O", "1a", 0.0563, 1, 0.2366], ["O", "1a", 0.0729, 0.7012, 0.9783], ["O", "1a", 0.0729, 0.994, 0.7273], ["O", "1a", 0.1075, 0.6915, 0.4705], ["O", "1a", 0.2475, 0.3653, 0.1685], ["O", "1a", 0.2935, 0.3586, 0.6778], ["O", "1a", 0.3082, 0.0621, 0.9152], ["O", "1a", 0.3264, 0.057, 0.4117], ["O", "1a", 0.4982, 0.7028, 0.1234], ["O", "1a", 0.5255, 0.3969, 0.8609], ["O", "1a", 0.5398, 0.7008, 0.6157], ["O", "1a", 0.5747, 0.3874, 0.3737], ["O", "1a", 0.6901, 0.0815, 0.0697], ["O", "1a", 0.7113, 0.0694, 0.5808], ["O", "1a", 0.9144, 0.3442, 0.0159], ["O", "1a", 0.9349, 0.3377, 0.5224]]}}, "structure": {"cell": {"a": 12.698, "b": 4.034, "c": 6.819, "beta": 107.48}, "sites": [["Nb", "2a", 0, 0, 0], ["Nb", "2a", 0.097, 0, 0.5804], ["Nb", "2a", 0.3037, 0, 0.0141], ["Mo", "2a", 0.4032, 0, 0.6029], ["O", "2a", 0.0596, 0, 0.2875], ["O", "2a", 0.143, 0, 0.9359], ["O", "2a", 0.2506, 0, 0.6647], ["O", "2a", 0.3416, 0, 0.2897], ["O", "2a", 0.4592, 0, 0.9453], ["O", "2a", 0.5668, 0, 0.5879], ["O", "2a", 0.8321, 0, 0.9772], ["O", "2a", 0.9449, 0, 0.6518]], "relaxed_in": "r²SCAN+U (U = 2.7 eV on Mo)", "before_relaxation": {"source": "a calculated one from the Alexandria database", "space_group": "Cm", "cell": {"a": 12.621, "b": 4.123, "c": 6.885, "beta": 106.99}, "sites": [["Nb", "2a", 0, 0, 0], ["Nb", "2a", 0.1071, 0, 0.5843], ["Nb", "2a", 0.3154, 0, 0.0126], ["Mo", "2a", 0.4159, 0, 0.601], ["O", "2a", 0.0628, 0, 0.2836], ["O", "2a", 0.1481, 0, 0.9277], ["O", "2a", 0.2626, 0, 0.6627], ["O", "2a", 0.3508, 0, 0.2881], ["O", "2a", 0.4767, 0, 0.947], ["O", "2a", 0.5824, 0, 0.5829], ["O", "2a", 0.8287, 0, 0.9703], ["O", "2a", 0.9514, 0, 0.6504]]}}, "notes_on_the_results": {"notes": ["A second start reached a lower form with another magnetic state, so the kind of order isn't decided.", "Through its 6 O, Nb1 shares edges with 3 Nb and 2 Mo, and corners with 4 Nb (Nb–O–Nb 150 to 171°). Through its 6 O, Nb2 shares edges with 2 Nb and 2 Mo, and corners with 3 Nb (Nb–O–Nb 157 to 171°) and 1 Mo. Through its 6 O, Nb3 shares edges with 3 Nb and 1 Mo, and corners with 3 Nb (Nb–O–Nb 152 to 153°) and 1 Mo. Through its 6 O, Mo shares edges with 5 Nb, and corners with 2 Nb and 2 Mo (Mo–O–Mo 150°).", "Started from a learned potential's guess instead, DFT relaxes the crystal into another form, with space group P1 and 13.73 Å³ per atom, which is 19 meV per atom lower, and which the energy above the hull doesn't count. That form is ferromagnetic, with moments of up to 1.62 μB within atomic spheres.", "Neighbours in that form: Nb1, Nb2, Nb3 and Nb6 have 6 O at 1.80 to 2.31 Å [NbO₆ octahedron, uneven bonds, angles 72 to 107°]. Nb4 has 6 O at 1.94 to 2.20 Å and 1 Nb at 2.68 Å [NbO₆ octahedron, uneven bonds, angles 74 to 102°]. Nb5 has 6 O (1 at 1.80 and 5 at 2.13 to 2.23 Å) and 1 Nb at 2.68 Å [NbO₆ octahedron, uneven bonds, angles 73 to 106°]. Mo1 and Mo2 have 6 O at 2.03 to 2.26 Å [MoO₆ octahedron, uneven bonds, angles 78 to 105°]. O1 and O3 have 2 Nb at 2.02 to 2.09 Å and 1 Mo at 2.11 to 2.12 Å. O2 and O4 have 2 Nb at 1.85 to 1.94 Å (169 to 172° apart). O5 has 3 Nb (1 at 2.00, 1 at 2.12 and 1 at 2.14 Å) and 1 Mo at 2.26 Å. O6 has 3 Nb (1 at 2.03, 1 at 2.15 and 1 at 2.25 Å) and 1 Mo at 2.23 Å. O7 and O8 have 2 Mo at 2.07 to 2.11 Å and 2 Nb at 2.10 to 2.29 Å. O9 and O11 have 1 Nb at 1.80 Å and 1 Mo at 2.03 to 2.04 Å (Nb–O–Mo 172°). O10 and O15 have 3 Nb at 1.90 to 2.23 Å. O12 has 3 Nb (2 at 2.02 and 1 at 2.13 Å). O13 and O14 have 2 Nb (1 at 1.86 to 1.87 and 1 at 2.23 to 2.29 Å) and 1 Mo at 2.09 Å. O16 has 3 Nb (1 at 1.87, 1 at 2.17 and 1 at 2.31 Å). The shortest Nb–Mo distance is 3.13 Å.", "The other values and the later notes are of the crystal, and not of that form.", "The lowest calculated mixture of competing phases rests on the fitted energy of Mo, with which that metal's compounds are usually off by 0.1 eV for each of its atoms, and seldom by over 0.3. Alloys and other metal-rich compounds of Mo are left out in r²SCAN+U, and one of them might lower the mixture.", "In its magnetic order, a distortion strains the crystal by up to 0.2% and shifts atoms by up to 0.02 Å, which is averaged out in the structure that is given.", "Occupations of the d shells' natural orbitals, out of 1 for each spin, with U = 2.7 eV on Mo: Mo, majority 0.97 × 2, 0.96, 0.29, 0.28 and minority 0.26, 0.25, 0.11 × 3.", "The electrons with a U may settle in several states, and this is the lowest that a search found in this cell."]}, "run_times": {"relaxation_and_ground_state": ["The learned potential PET-MAD, first guess at the structure, which DFT may not use (12 atoms): 21 s on 4 vCPUs (Intel Xeon).", "r²SCAN+U single point, 10 runs (12 atoms): from 20 s to 45 s (both of those: 72 k-points, spin-polarised) on 4 vCPUs, summing to 4.9 min.", "r²SCAN+U single point, 38 runs (spin-polarised): from 8 s (12 atoms, 160 k-points, light settings) to 2.8 min (48 atoms, 72 k-points) on 16 vCPUs, summing to 23 min.", "r²SCAN+U search for the lowest filling of the orbitals, 4 runs (spin-polarised, light settings): from 12 s to 54 s (both of those: 12 atoms, 16 k-points) on 4 vCPUs, summing to 97 s.", "r²SCAN+U search for the lowest filling of the orbitals (48 atoms, 6 k-points, spin-polarised, light settings): 24 s on 16 vCPUs (AMD EPYC).", "r²SCAN+U relaxation, 13 runs (spin-polarised): from 24 s (12 atoms, 108 k-points, 7 steps) to 10 min (48 atoms, 72 k-points, 12 steps) on 16 vCPUs, summing to 38 min.", "r²SCAN+U single point with band energies, 2 runs (24 atoms, 144 k-points, spin-polarised): 39 s (bands at 45 k-points) and 90 s (bands at 238 k-points) on 16 vCPUs (AMD EPYC).", "Together these used 17 vCPU-hours."]}}